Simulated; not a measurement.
{"formula": "BiNiO3", "space_group": "P-1", "property": "dielectric response", "method": {"name": "r²SCAN+U (U = 2.4 eV on Ni) finite displacements for the vibrations and the Born charges, by forces and Berry phases, and PBEsol+U (U = 6.2 eV on Ni) perturbation theory for the electronic permittivity, at 0 K, in its magnetic order", "program": "dft", "known_error": "In our tests on magnetic insulators, nearly all with a U, PBEsol's electronic permittivity on its own structures was typically 17% above the measured one (17 crystals, whose mean errors ran from 5 to 40%), and in CrN, where it stood in as it does here, both permittivities were about 35% above those of one measured film."}, "notes": ["The indices and the reflectance, at normal incidence, hold well below the gap and above the vibrations, and the polarisability is by Clausius and Mossotti's relation. A single permittivity is a mean over directions, and the single index and the reflectance follow from the mean electronic permittivity. The principal indices are listed lowest first, and the birefringence is their spread.", "Tensors have x along a and y in the plane of a and b, and a Born tensor is that of the atom at its site's listed position, with a row for each direction of the field. An element's sites are numbered in the structure's order.", "The listed frequencies are harmonic, at Γ and transverse, with each degenerate set given once. Stability away from Γ wasn't calculated.", "The values leave out spin–orbit coupling.", "The remaining notes are on the crystal's structure and ground state.", "The measured crystal that matches it was made under high pressure, and may be only metastable at normal pressure.", "In our tests on oxides of divalent Mn or Ni, the gap in r²SCAN with a U was mostly too narrow, by up to 1.8 eV.", "r²SCAN+U can choose the wrong magnetic order, or give one to a crystal that really has none."], "caution": "Some of these results are doubtful; see the notes after them.", "structure": {"cell": {"a": 5.403, "b": 5.666, "c": 7.735, "alpha": 87.88, "beta": 90.05, "gamma": 88.28}, "sites": [["Bi", "2i", 0.0087, 0.445, 0.2311], ["Bi", "2i", 0.4891, 0.9406, 0.2774], ["Ni", "1a", 0, 0, 0], ["Ni", "1b", 0, 0, 0.5], ["Ni", "1e", 0.5, 0.5, 0], ["Ni", "1h", 0.5, 0.5, 0.5], ["O", "2i", 0.1434, 0.965, 0.7494], ["O", "2i", 0.1658, 0.6719, 0.0306], ["O", "2i", 0.2152, 0.7302, 0.4128], ["O", "2i", 0.3169, 0.1658, 0.086], ["O", "2i", 0.3281, 0.1874, 0.4566], ["O", "2i", 0.3933, 0.422, 0.7589]], "relaxed_in": "r²SCAN+U (U = 2.4 eV on Ni)", "starting_structure": "a measured one from the Crystallography Open Database"}, "values": {"static_permittivity": 25.9, "electronic_permittivity": 8.72, "ionic_permittivity": 17.2, "refractive_index": 2.95, "principal_refractive_indices": [2.825, 2.963, 3.066], "birefringence": 0.241, "reflectance_below_the_gap": 0.244, "electronic_polarisability_Å3_per_formula_unit": 10.2, "static_permittivity_tensor": [[24.1, -0.2, 2.7], [-0.2, 24.8, 5.4], [2.7, 5.4, 28.8]], "electronic_permittivity_tensor": [[9.12, 0.3, -0.08], [0.3, 8.85, -0.42], [-0.08, -0.42, 8.18]], "born_charges_e": [{"site": "Bi1", "mean": 4.79, "tensor": [[4.97, 0.41, 0.08], [-0.41, 4.99, 0.17], [0.23, -0.18, 4.42]]}, {"site": "Bi2", "mean": 5.0, "tensor": [[4.89, -0.45, 0.07], [0.41, 4.89, -0.11], [0.04, 0.37, 5.21]]}, {"site": "Ni1", "mean": 2.02, "tensor": [[1.7, 0.13, -0.17], [-0.36, 2.3, 0.15], [0.35, 0.38, 2.06]]}, {"site": "Ni2", "mean": 1.79, "tensor": [[2.01, -0.19, 0.07], [-0.2, 1.56, 0.06], [-0.1, 0.25, 1.81]]}, {"site": "Ni3", "mean": 2.12, "tensor": [[2.41, -0.04, 0.08], [0.47, 1.98, 0.18], [-0.2, -0.16, 1.98]]}, {"site": "Ni4", "mean": 1.88, "tensor": [[1.6, 0.11, -0.06], [0.18, 2.17, -0.36], [0.21, -0.25, 1.86]]}, {"site": "O1", "mean": -2.07, "tensor": [[-2.2, -0.55, 0.1], [-0.7, -1.84, 0.14], [0.19, 0.08, -2.15]]}, {"site": "O2", "mean": -2.54, "tensor": [[-2.14, -0.29, -0.03], [-0.22, -2.27, 0.33], [-0.17, 0.2, -3.19]]}, {"site": "O3", "mean": -2.22, "tensor": [[-2.53, -0.45, 0.02], [-0.34, -2.54, -0.27], [-0.28, -0.35, -1.59]]}, {"site": "O4", "mean": -2.32, "tensor": [[-2.32, 0.58, 0.15], [0.35, -2.47, -0.03], [0, 0.22, -2.17]]}, {"site": "O5", "mean": -2.23, "tensor": [[-2.05, 0, -0.41], [-0.05, -2.28, -0.18], [-0.38, -0.08, -2.36]]}, {"site": "O6", "mean": -2.32, "tensor": [[-2.48, 0.74, 0.06], [0.91, -2.48, -0.07], [0.24, -0.36, -2.02]]}], "infrared_active_frequencies_cm-1": [73, 90, 102, 131, 140, 165, 170, 180, 185, 192, 220, 235, 242, 261, 262, 277, 290, 301, 321, 328, 358, 369, 381, 405, 422, 438, 454, 473, 500, 515, 524, 540, 559], "permittivity_that_each_adds": [0.3, 1.76, 0.37, 4.64, 0.58, 0.09, 1.5, 0.3, 0.14, 0.63, 0.02, 0.37, 0.79, 0.06, 0.12, 0.65, 0.77, 0.17, 0.35, 0.78, 0.15, 0.25, 0.62, 0.5, 0.32, 0.41, 0.09, 0.03, 0.05, 0.25, 0.03, 0.01, 0.07], "other_optical_frequencies_cm-1": [78, 86, 110, 134, 141, 150, 255, 283, 302, 305, 328, 339, 348, 372, 380, 387, 418, 443, 488, 496, 514, 530, 539, 557], "highest_polar_longitudinal_frequency_cm-1": 576}, "ground_state": {"method": "r²SCAN+U", "program": "dft", "energy_above_hull_meV_per_atom": 26, "magnetic_order": "ferrimagnetic"}, "notes_on_the_results": {"notes": ["Perturbation theory here doesn't take r²SCAN with spin, so the electronic permittivity is PBEsol+U's, on the same structure. HSE06 gave no electronic permittivity. The response to a field didn't converge with the k-points of our usual mesh, and no finer one was run. So PBEsol stood in for HSE06, with a U of 6.2 eV on Ni. In our tests PBEsol+U's value was 8 to 34% above HSE06's in seven magnets, and 81% in one with a narrow gap, so it doesn't compare well with another crystal's in HSE06.", "Of the 17.2 that the ions add to the mean permittivity, 4.64 comes from the vibration at 131 cm⁻¹ (kinetic energy 37% Ni, 34% O and 29% Bi), 1.76 from that at 90 cm⁻¹ (68% Bi and 23% Ni) and 1.50 from that at 170 cm⁻¹ (51% Ni, 26% O and 23% Bi). The lowest vibration that adds 0.1 or more is at 73 cm⁻¹ (91% Bi), and adds 0.30. The polar vibrations' mean frequency, weighted by what each adds and taken over inverse squares, is 150 cm⁻¹.", "The lowest optical vibration's kinetic energy is 91% Bi, and the highest one's 98% O.", "With so narrow a gap the electronic permittivity can be far off.", "The structure's symmetry forbids piezoelectricity.", "For comparison, the crystal was relaxed again and calculated wholly in PBEsol, with a U of 6.2 eV on Ni. Its volume there is 0.4% smaller. That gives a mean electronic permittivity of 9.16 and a static one of 26.8, with the lowest vibration at 70 cm⁻¹. That relaxation, and any run in PBEsol with phonons or Berry phases, count in this record's times, but not in its values.", "The remaining notes are on the crystal's structure and ground state.", "Its opposed Ni moments are equal, as in an antiferromagnet, and it counts as ferrimagnetic only because no symmetry relates their sites."]}, "run_times": {"this_property": ["r²SCAN+U finite-difference Γ-point phonons with their ground state (20 atoms, 96 k-points, spin-polarised): 48 min on 16 vCPUs (AMD EPYC).", "r²SCAN+U single point with Berry-phase polarisation, 61 runs (20 atoms, 245 k-points, spin-polarised): 3.2 to 11 min each on 16 vCPUs, summing to 4.8 h.", "HSE06 single point (20 atoms, 36 k-points, spin-polarised): 5.5 min on 16 vCPUs (AMD EPYC).", "HSE06 DFPT permittivity and Born charges with their ground state (20 atoms, 36 k-points, spin-polarised): 58 min on 32 vCPUs (Intel Xeon).", "PBEsol+U single point (20 atoms, 36 k-points, spin-polarised): 22 s on 4 vCPUs (AMD EPYC).", "PBEsol+U single point, 3 runs (20 atoms, spin-polarised): from 32 s (192 k-points) to 84 s (168 k-points) on 16 vCPUs, summing to 2.7 min.", "PBEsol+U single point with band energies, 6 runs (20 atoms, 168 k-points, spin-polarised): from 26 s (bands at 15 k-points) to 70 s (bands at 277 k-points) on 16 vCPUs (AMD EPYC), summing to 5.0 min.", "PBEsol+U DFPT permittivity and Born charges with their ground state (20 atoms, 96 k-points, 600-point k-mesh for the field's response in a reduced basis, spin-polarised): 11 min on 32 vCPUs (Intel Xeon).", "PBEsol+U relaxation (20 atoms, 80 k-points, spin-polarised, 8 steps): 73 s on 16 vCPUs (AMD EPYC).", "PBEsol+U DFPT Γ-point phonons, permittivity and Born charges with their ground state (20 atoms, 96 k-points, 800-point k-mesh for the field's response in a reduced basis, spin-polarised): 39 min on 32 vCPUs (Intel Xeon).", "Together these used 151 vCPU-hours."]}}